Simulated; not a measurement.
{"formula": "Li2Ca3BiO6", "space_group": "C2/m", "property": "Bader charges", "method": {"name": "r²SCAN, with Bader's analysis of the density", "program": "our DFT code", "known_error": "In our tests on over 100 crystals, our DFT code's and VASP's mean charges of an element differed by 0.01 e in the median, and by about 0.3 e at most, in perchlorates, where our DFT code's match a calculation with all the electrons."}, "notes": ["A Bader charge is not an oxidation state: in a salt it's usually smaller, and in an alloy it also counts how the atoms share the space.", "Our own script averages the atoms' charges, and gives any maximum of the density on a bond between two like atoms of a non-metal or metalloid to those atoms.", "Electrons between the atoms, as in an electride, count as an atom's unless the density has a maximum there.", "The values leave out spin–orbit coupling.", "The remaining notes are on the crystal's structure and ground state.", "Without a U, r²SCAN can turn an insulating oxide or halide with moments into a metal.", "r²SCAN can give a metal moments that are too large, or that the real one lacks, and can choose the wrong order."], "caution": "The crystal's structure or ground state is in some doubt; see the notes after the results.", "values": {"mean_charges_e": {"Li": 0.91, "Ca": 1.53, "Bi": 2.04, "O": -1.41}, "mean_basin_volumes_Å3": {"Li": 3.6, "Ca": 11.2, "Bi": 15.7, "O": 16.0}}, "structure": {"cell": {"a": 5.745, "b": 9.98, "c": 5.65, "beta": 109.32}, "sites": [["Li", "4g", 0, 0.1653, 0], ["Ca", "2c", 0, 0, 0.5], ["Ca", "4h", 0, 0.3265, 0.5], ["Bi", "2b", 0, 0.5, 0], ["O", "4i", 0.2602, 0, 0.2489], ["O", "8j", 0.2457, 0.338, 0.2448]], "relaxed_in": "r²SCAN", "starting_structure": "a calculated one from the Alexandria database"}, "ground_state": {"method": "r²SCAN", "program": "our DFT code", "energy_above_hull_meV_per_atom": 80, "magnetic_order": "ferromagnetic", "kind_of_order_is_decided_in_this_method": false}, "notes_on_the_results": {"notes": ["The remaining notes are on the crystal's structure and ground state.", "The magnetic order is undecided, since a rougher run with opposed spins, which are slight within the atomic spheres, ended near or below parallel spins and wasn't followed up.", "By the formula's charges, its Bi has a partly filled s shell, so in the real crystal those ions may split into two valences, and have no moments. In our tests the lowest forms of BaBiO₃, SrBiO₃ and BiO₂ had two Bi sites and no moments."]}, "run_times": {"this_property": ["Our DFT code, r²SCAN single point with Bader charges (12 atoms, 600 k-points, spin-polarised): 60 s on 16 vCPUs (Intel Xeon)."]}}